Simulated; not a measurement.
{"formula": "RbNiPaSe3", "space_group": "Cmcm", "property": "band gap", "method": {"name": "HSE06, without phonons or spin–orbit coupling, but for the values that name the coupling", "program": "dft", "known_error": "In our three tests on gaps that end in an empty f level, HSE06 without spin–orbit coupling lay 0 to 1.1 eV above the measured optical gap."}, "notes": ["The change that spin–orbit coupling makes to the gap is from HSE06 made self-consistent with it.", "Coordinates of k are in the reciprocal axes of the conventional cell.", "The remaining notes are on the crystal's structure and ground state.", "Few compounds of Pa have been made, so a missing competing phase is likelier than usual."], "structure": {"cell": {"a": 4, "b": 15.139, "c": 10.347}, "sites": [["Rb", "4c", 0, 0.2584, 0.25], ["Ni", "4c", 0, 0.5276, 0.25], ["Pa", "4a", 0, 0, 0], ["Se", "4c", 0, 0.9373, 0.25], ["Se", "8f", 0, 0.3771, 0.5665]], "relaxed_in": "r²SCAN+rVV10", "starting_structure": "a calculated one from the Alexandria database"}, "values": {"band_gap_eV": 1.38, "gap_type": "direct", "valence_top_at": "zone-boundary point k = (0, 1, 0)", "conduction_bottom_at": "zone-boundary point k = (0, 1, 0)", "least_direct_gap_eV": 1.38, "band_gap_with_spin_orbit_eV": 1.26, "gap_type_with_spin_orbit": "indirect, but nearly direct", "least_direct_gap_with_spin_orbit_eV": 1.28}, "ground_state": {"method": "r²SCAN+rVV10", "program": "dft", "energy_above_hull_meV_per_atom": 0, "band_gap_eV": 0.53, "band_gap_with_spin_orbit_eV": 0.38, "magnetic_order": "none"}, "notes_on_the_results": {"notes": ["The valence bands are as high at Γ, to within 0.01 eV.", "The coupling changes the ground state's gap by at most a third, and on average narrows its direct gaps by under a third of the least one, so the bands are taken not to be inverted by it."]}, "run_times": {"this_property": ["HSE06 single point with band energies, 2 runs (12 atoms): 2.3 min (20 k-points, bands at 4 k-points) and 6.7 min (81 k-points, bands at 5 k-points) on 16 vCPUs (Intel Xeon).", "HSE06 single point (12 atoms, 48 k-points): 4.3 min on 16 vCPUs (Intel Xeon).", "HSE06+SOC single point (12 atoms, 48 k-points): 17 min on 32 vCPUs (Intel Xeon).", "Together these used 13 vCPU-hours."]}}